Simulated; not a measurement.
{"formula": "Cs2Si2Se5", "space_group": "C2/c", "property": "relaxed structure and formation energy", "method": {"name": "r²SCAN+rVV10", "program": "dft"}, "notes": ["A learned potential took the relaxation's first steps, and DFT finished it. No distortion of lower symmetry was looked for, except any that an order of spins or orbitals brings, so the crystal may be unstable against one.", "The hull is built from a list of measured and predicted phases of these elements, in the same method. Most of those were relaxed by a learned potential and then loosely by DFT, which in a few left the potential's cell as it was.", "A label such as Cs1 counts that element's sites, in the structure's order.", "The formation energy is relative to bcc Cs, diamond Si and trigonal Se.", "Our list of phases has no other structure of this formula, so none was compared.", "The gap in r²SCAN+rVV10 is typically 20 to 30% too narrow, by our tests."], "values": {"formation_energy_eV_per_atom": -1.002, "energy_above_hull_meV_per_atom": 0, "cohesive_energy_eV_per_atom": 3.75, "band_gap_eV": 3.01, "gap_is_direct": true, "least_direct_gap_eV": 3.01, "density_g_per_cm3": 3.92, "volume_Å3_per_atom": 33.72, "magnetic_order": "none", "dimensions_of_bonding": 3, "is_polar": false, "nearest_neighbours_Å": {"Si–Se": 2.18, "Cs–Se": 3.51}, "neighbours": {"Cs1 and Cs2": "9 Se at 3.51 to 4.31 Å and 1 Si at 4.03 to 4.08 Å [more Se from 5.12 Å]", "Si1 and Si2": "4 Se at 2.18 to 2.32 Å [SiSe₄ tetrahedron, angles 104 to 112°]", "Se1": "2 Si at 2.31 Å (109° apart) and 2 Cs at 3.85 Å", "Se2": "2 Si at 2.31 Å (105° apart) and 4 Cs (2 at 3.85 and 2 at 4.08 Å)", "Se3": "2 Si at 2.30 and 2.31 Å (110° apart) and 3 Cs (1 at 3.56, 1 at 3.75 and 1 at 3.79 Å)", "Se4": "1 Si at 2.18 Å and 5 Cs at 3.51 to 4.00 Å", "Se5": "2 Si at 2.29 and 2.32 Å (107° apart) and 3 Cs (1 at 3.80, 1 at 3.92 and 1 at 4.31 Å)", "Se6": "1 Si at 2.18 Å and 4 Cs at 3.57 to 3.90 Å"}, "shortest_distances_of_other_pairs_Å": {"Si–Si": 3.67}, "lowest_mixture_of_other_formulas": [{"formula": "Cs2SiSe3", "space_group": "C2/m", "share_of_atoms": 0.667, "formation_energy_eV_per_atom": -1.188, "structure_is_by_analogy": true}, {"formula": "SiSe2", "space_group": "P2_1/c", "share_of_atoms": 0.333, "formation_energy_eV_per_atom": -0.504, "structure_is_by_analogy": true}], "energy_above_that_mixture_meV_per_atom": -42}, "structure": {"cell": {"a": 16.11, "b": 16.287, "c": 9.711, "beta": 107.66}, "sites": [["Cs", "8f", 0.135, 0.0704, 0.1424], ["Cs", "8f", 0.1517, 0.3638, 0.3802], ["Si", "8f", 0.0634, 0.2049, 0.6217], ["Si", "8f", 0.1059, 0.3682, 0.8994], ["Se", "4e", 0, 0.5494, 0.25], ["Se", "4e", 0, 0.8815, 0.25], ["Se", "8f", 0.0442, 0.2833, 0.0313], ["Se", "8f", 0.114, 0.1309, 0.4777], ["Se", "8f", 0.1715, 0.2842, 0.7698], ["Se", "8f", 0.2054, 0.4411, 0.0525]], "relaxed_in": "r²SCAN+rVV10", "before_relaxation": {"source": "a calculated one from the Materials Project", "space_group": "C2/c", "cell": {"a": 16.523, "b": 16.559, "c": 9.813, "beta": 103.05}, "sites": [["Cs", "8f", 0.1298, 0.078, 0.1266], ["Cs", "8f", 0.1553, 0.364, 0.3668], ["Si", "8f", 0.0638, 0.2048, 0.6171], ["Si", "8f", 0.0983, 0.3651, 0.8882], ["Se", "4e", 0, 0.5539, 0.25], ["Se", "4e", 0, 0.879, 0.25], ["Se", "8f", 0.0359, 0.2827, 0.0256], ["Se", "8f", 0.1184, 0.1293, 0.4784], ["Se", "8f", 0.1642, 0.2831, 0.7547], ["Se", "8f", 0.1912, 0.438, 0.0277]]}}, "notes_on_the_results": {"notes": ["Its formula gives only the ratio of its atoms. Judged by their distances, some form Si4Se10 groups.", "Through its 4 Se, each Si shares corners with 3 Si (Si–Se–Si 105 to 110°). That count leaves out Cs.", "The SiSe₂ in the mixture lies 15 meV per atom below a measured form, which is in space group Ibam (COD 2107125).", "The relaxed crystal is itself among the listed phases, one from the Materials Project, and the Materials Project or the COD lists a sample in its space group.", "No moments survive from a start with parallel spins.", "The band gap is direct, at Γ. The valence bands are as high at a point near k = (0.13, 0, −0.4), to within 0.01 eV. Here k is in the reciprocal axes of the conventional cell."], "on_the_method": {"known_error": "On compounds with a large volume per atom in our tests, it missed measured formation enthalpies by 0.06 eV per atom and volumes by 1.7% on average. Its competing phases and elements may have used any of our builds. Put on one zero, their energies agreed within 0.13 meV per atom in nine of ten, but about one magnetic run in fifty ended in another state."}}, "run_times": {"relaxation_and_ground_state": ["The learned potential PET-MAD, first guess at the structure, which DFT may not use (36 atoms): 15 s on 4 vCPUs (AMD EPYC).", "r²SCAN+rVV10 single point, 2 runs (36 atoms): 16 s (8 k-points, spin-polarised) and 23 s (36 k-points) on 16 vCPUs (AMD EPYC).", "r²SCAN+rVV10 relaxation (36 atoms, 8 k-points, 7 steps): 32 s on 16 vCPUs (AMD EPYC).", "r²SCAN+rVV10 single point with band energies, 2 runs (36 atoms, 12 k-points): 22 s (bands at 16 k-points) and 49 s (bands at 50 k-points) on 16 vCPUs (AMD EPYC).", "Together these used 39 vCPU-minutes."]}}